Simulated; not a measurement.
{"formula": "PbInS2Cl", "space_group": "P2_1/m", "property": "electric field gradients and quadrupole couplings", "method": {"name": "r²SCAN+rVV10", "program": "dft", "known_error": "In our tests on 74 crystals, 83 quadrupole couplings of various elements lay typically 10% from the measured ones, and within 25% four times in five, though small ones can be far off."}, "notes": ["The gradients are for atoms at rest. Vzz is the tensor's principal value of largest size. A coupling is the size of eQVzz/h, for the isotope's tabulated quadrupole moment Q (Stone, IAEA, INDC(NDS)-0833, 2021). A site's number counts its element's sites in the structure's order.", "Spin–orbit coupling is left out, which can move the gradients at and beside Pb and In. In our tests it moved some heavy elements' by next to nothing, and Bi's in Bi₂Se₃ by over half.", "We haven't compared a gradient at Pb with measurement, so the known error doesn't cover it."], "caution": "The crystal's structure or ground state is in some doubt; see the notes after the results.", "structure": {"cell": {"a": 6.105, "b": 5.533, "c": 8, "beta": 83.14}, "sites": [["Pb", "2e", 0.2611, 0.25, 0.0897], ["In", "2e", 0.0853, 0.25, 0.6429], ["S", "2e", 0.885, 0.25, 0.9281], ["S", "2e", 0.9447, 0.25, 0.3694], ["Cl", "2e", 0.4703, 0.25, 0.6902]], "relaxed_in": "r²SCAN+rVV10", "starting_structure": "a calculated one from the Alexandria database"}, "values": {"sites": {"Pb": {"Vzz_1e21_V_per_m2": -18.3, "asymmetry": 0.5}, "In": {"Vzz_1e21_V_per_m2": -14.6, "asymmetry": 0.77, "isotope": "115In", "quadrupole_coupling_size_MHz": 272, "highest_NQR_line_MHz": 43.0}, "S1": {"Vzz_1e21_V_per_m2": 5.45, "asymmetry": 0.54, "isotope": "33S", "quadrupole_coupling_size_MHz": 9.15, "highest_NQR_line_MHz": 4.79}, "S2": {"Vzz_1e21_V_per_m2": 6.44, "asymmetry": 0.66, "isotope": "33S", "quadrupole_coupling_size_MHz": 10.8, "highest_NQR_line_MHz": 5.79}, "Cl": {"Vzz_1e21_V_per_m2": 13.0, "asymmetry": 0.15, "Vzz_axis": "towards a neighbouring In", "isotope": "35Cl", "quadrupole_coupling_size_MHz": 25.7, "highest_NQR_line_MHz": 12.9}}}, "ground_state": {"method": "r²SCAN+rVV10", "program": "dft", "energy_above_hull_meV_per_atom": 99, "magnetic_order": "none"}, "notes_on_the_results": {"notes": ["By Löwdin's projections, Cl's p orbital along the axis of Vzz holds 1.67 electrons, and the two across it 1.90 each on average. These counts move charge from anions to cations, so they compare only between sites with like neighbours, and to about 0.03 electron. In our tests such counts followed large changes of a gradient, but not always those of about 10%.", "The remaining notes are on the crystal's structure and ground state.", "The crystal's relaxation moved far from the starting structure.", "Spin–orbit coupling narrows the gap in r²SCAN+rVV10 little, if at all. In our tests on such compounds of Pb, Bi or Po, that gap was typically 20 to 30% narrower than HSE06's, which may itself be too wide."]}, "run_times": {"this_property": ["r²SCAN+rVV10 single point with electric field gradients (10 atoms, 150 k-points): 4 s on 16 vCPUs (AMD EPYC).", "r²SCAN+rVV10 single point (10 atoms, 150 k-points): 5 s on 16 vCPUs (AMD EPYC).", "Together these used 2.4 vCPU-minutes."]}}